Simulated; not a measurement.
{"formula": "Sc4BiSb2As", "space_group": "P2/m", "property": "band gap", "method": {"name": "HSE06, without phonons or spin–orbit coupling, but for the values that name the coupling", "program": "dft", "known_error": "In our tests HSE06 closed several narrow gaps, of up to 0.3 eV, and an optical one of 0.75 eV. A zero can also be false where the real crystal has a lower symmetry."}, "structure": {"cell": {"a": 7.116, "b": 4.1, "c": 7.147, "beta": 109.3}, "sites": [["Sc", "2m", 0.2382, 0, 0.7343], ["Sc", "2n", 0.2465, 0.5, 0.2619], ["Bi", "1a", 0, 0, 0], ["Sb", "1e", 0.5, 0.5, 0], ["Sb", "1g", 0.5, 0, 0.5], ["As", "1f", 0, 0.5, 0.5]], "relaxed_in": "r²SCAN", "starting_structure": "a calculated one from the Alexandria database"}, "values": {"band_gap_eV": 0.0, "band_gap_with_spin_orbit_eV": 0.0}, "ground_state": {"method": "r²SCAN", "program": "dft", "energy_above_hull_meV_per_atom": 39, "band_gap_eV": 0.0, "band_gap_with_spin_orbit_eV": 0.0, "magnetic_order": "none"}, "notes_on_the_results": {"notes": ["When HSE06 is made self-consistent with spin–orbit coupling, there is still no gap."]}, "run_times": {"this_property": ["HSE06 single point with band energies (8 atoms, 80 k-points, bands at 5 k-points): 22 s on 16 vCPUs (AMD EPYC).", "r²SCAN+SOC single point with band energies (8 atoms, 128 k-points, with a search for the band edges over many further k-points): 15 s on 16 vCPUs (AMD EPYC).", "HSE06+SOC single point with band energies (8 atoms, 80 k-points, bands at 2 k-points): 97 s on 32 vCPUs (AMD EPYC).", "Together these used 62 vCPU-minutes."]}}